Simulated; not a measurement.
{"formula": "Sr2Au6GeSi", "space_group": "Pmmn", "property": "orbital make-up of the electronic states", "method": {"name": "r²SCAN, with Löwdin's projections of the states", "program": "our DFT code", "known_error": "In our tests on 61 crystals, our DFT code and VASP agreed within 0.05 eV on a centre and 1 point on a share nine times in ten, but another choice of orbitals often changes a share by 10 to 60% of itself, and typically moves a centre by 0.1 eV, or by 0.3 for an early metal's d and 0.7 for a metal's p."}, "notes": ["Our DFT code projects the states on free atoms' orbitals, made orthogonal by Löwdin's method, and our own script averages over energy, so counts and shares are approximate.", "A shell's centre is the mean energy of the middle 80% of its filled states, over all its element's atoms, and its marks are the means around their 10% and 90% points. Its count includes its share of the bonds, so a formally empty shell has one too.", "Energies are from the Fermi level, and states are counted down to −12 eV, or −17 for Ge 4s, Ge 4p and Si 3p. A shell may have gaps between its marks, so its centre is a mean and needn't be a level. Weight in a distant band can pull a mark far out, and the centre too.", "Densities of states are of both spins, and are converged to about 5%, except beside narrow peaks and in dips. Those at the Fermi level are averaged over about 0.1 eV, so beside a steep edge they take in its tail.", "The empty d shell of Sr is projected on for the shares, and not for the counts.", "The d shell of Sr is wide enough to take in part of the neighbours' states, so its weight at the Fermi level can be too high.", "These states are calculated without spin–orbit coupling, which would split Au 5d."], "caution": "Some of these results are doubtful; see the notes after them.", "values": {"filled_shells": {"Au 5d": {"electrons_per_atom": 9.7, "centre_eV": -4.98, "lower_mark_eV": -6.5, "upper_mark_eV": -3.6}, "Ge 4s": {"electrons_per_atom": 1.6, "centre_eV": -9.36, "lower_mark_eV": -11.1, "upper_mark_eV": -2.9}, "Ge 4p": {"electrons_per_atom": 3.4, "centre_eV": -3.79, "lower_mark_eV": -7.0, "upper_mark_eV": -1.0}, "Si 3p": {"electrons_per_atom": 3.4, "centre_eV": -4.26, "lower_mark_eV": -7.3, "upper_mark_eV": -1.1}}, "states_at_the_fermi_level_per_eV_per_atom": 0.39, "mean_states_per_eV_per_atom_in_ranges_from_the_fermi_level": {"−1.5 to 0 eV": 0.26, "−0.3 to 0 eV": 0.33, "0 to 0.3 eV": 0.39, "0 to 1.5 eV": 0.4}, "shares_at_the_fermi_level_percent": {"Sr 4d": 27, "Au 5d": 10, "Si 3p": 8, "Ge 4p": 8, "Ge 4s": 3, "the rest": 45}, "states_at_the_fermi_level_per_eV_per_atom_of_its_element": {"Sr 4d": 0.52, "Au 5d": 0.064, "Ge 4s": 0.098, "Ge 4p": 0.29, "Si 3p": 0.32}}, "structure": {"origin_choice": 2, "cell": {"a": 6.942, "b": 9.17, "c": 7.06}, "sites": [["Sr", "4e", 0.25, 0.5102, 0.2379], ["Au", "4e", 0.25, 0.5002, 0.7358], ["Au", "4f", 0.0511, 0.25, 0.5575], ["Au", "4f", 0.5471, 0.25, 0.092], ["Ge", "2a", 0.25, 0.25, 0.8975], ["Si", "2b", 0.25, 0.75, 0.6002]], "relaxed_in": "r²SCAN", "starting_structure": "a calculated one from the Alexandria database"}, "ground_state": {"method": "r²SCAN", "program": "our DFT code", "energy_above_hull_meV_per_atom": 33, "magnetic_order": "none"}, "notes_on_the_results": {"notes": ["Within 1.5 eV of the Fermi level the density of states, per eV and atom and averaged over about 0.1 eV, is highest (0.49) at +0.95 eV. Within 1.5 eV of the Fermi level it is lowest (0.083) at −0.75 eV.", "The rest of the states lies in shells that aren't named, such as most elements' outer s, or in no orbital, as between the atoms. At the Fermi level it is so large that the named shells are a poor description. Most metals' empty p shells aren't projected on, so their neighbours' counts and shares take in part of that weight."]}, "run_times": {"this_property": ["Our DFT code, r²SCAN single point with density of states, 2 runs (20 atoms, 100 k-points, 700-point k-mesh for the density of states): 60 to 74 s each on 16 vCPUs.", "Of these, the runs added for the analysis of the shells (methods run: r²SCAN) used 16 vCPU-minutes.", "Of these, the runs added for the analysis of the Fermi level (methods run: r²SCAN) used 20 vCPU-minutes.", "A calculation may also rest on runs that weren't added for it."]}}